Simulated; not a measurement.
{"formula": "ScPd7Te2", "space_group": "I4/mmm", "property": "Bader charges", "method": {"name": "r²SCAN, with Bader's analysis of the density", "program": "our DFT code", "known_error": "In our tests on over 100 crystals, our DFT code's and VASP's mean charges of an element differed by 0.01 e in the median, and by about 0.3 e at most, in perchlorates, where our DFT code's match a calculation with all the electrons."}, "notes": ["Sites are numbered by element in the order of the structure's list, and are given only where an element's atoms differ by 0.05 e or more.", "A Bader charge is not an oxidation state: in a salt it's usually smaller, and in an alloy it also counts how the atoms share the space.", "Our own script averages the atoms' charges, and gives any maximum of the density on a bond between two like atoms of a non-metal or metalloid to those atoms.", "Electrons between the atoms, as in an electride, count as an atom's unless the density has a maximum there.", "The values leave out spin–orbit coupling."], "structure": {"cell": {"a": 4.059, "c": 22.056}, "sites": [["Sc", "2a", 0, 0, 0], ["Pd", "2b", 0, 0, 0.5], ["Pd", "4d", 0, 0.5, 0.25], ["Pd", "8g", 0, 0.5, 0.0874], ["Te", "4e", 0, 0, 0.3324]], "relaxed_in": "r²SCAN", "starting_structure": "a calculated one from the Alexandria database"}, "values": {"mean_charges_e": {"Sc": 1.68, "Pd": -0.31, "Te": 0.23}, "charges_of_unlike_sites_e": {"Pd1": -0.5, "Pd2": -0.11, "Pd3": -0.35}, "mean_basin_volumes_Å3": {"Sc": 9.9, "Pd": 18.3, "Te": 21.7}}, "ground_state": {"method": "r²SCAN", "program": "our DFT code", "energy_above_hull_meV_per_atom": 44, "magnetic_order": "none"}, "run_times": {"this_property": ["Our DFT code, r²SCAN single point with Bader charges (10 atoms, 576 k-points): 30 s on 4 vCPUs (AMD EPYC)."]}}